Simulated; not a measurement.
{"series": "Knocking Hf, kicked with any ligands of its own, off bare monoclinic HfO₂(-111), along the normal, after a modification (7 in the cell, or 5.3 per nm²)", "what_changes": "the modifier, and with it the site", "about": "These values are gathered from the members' own records, and the series may have further members that aren't given here. A pair of members is compared in the methods that have both. The methods disagree on it if two put it in opposite orders, each by more than any stated margin, and it's otherwise too close to tell if one is within that margin. Signs are counted likewise. A percentage is null where the mean size is within the margin. Agreement between methods doesn't show that they're right.", "quantities": [{"quantity": "the least kick that takes it off, in eV", "methods_and_checks": ["Molecular dynamics in r²SCAN in VASP, on few k-points, with each threshold found to within 3%. Where surfaces are compared, each has one site, chosen for its few bonds to the host, and beside a foreign atom if any is. It needn't be the easiest site. A group's atoms all get the same velocity, and the threshold for a recoil of just one of them could be quite different. A sample was searched again in other functionals. Three thresholds in r²SCAN were checked against electron-beam damage. A threshold's largest part is the energy to free an atom, which was checked by 24 elements' cohesive energies, without zero-point or spin–orbit terms. In r²SCAN those are a mean of 0.36 eV (6%) off, and the differences between elements 0.51 eV (25%), of which 94% have the right sign. The three thresholds meet the marks that were set beforehand, and those differences miss theirs, of 20%. Neither check has a surface of this sort, so it's unchecked."], "members": [{"member": "O replaced by 2 Br: HfBr₂ from atom 87, with 4 bonds to Br and O", "note": "HfBr₃O leaves. Its own record lists doubts.", "r²SCAN": 11.9}, {"member": "O replaced by 2 Cl: HfCl₃ from atom 96, with 3 bonds to Cl", "note": "HfCl₄ leaves. Its own record lists doubts.", "r²SCAN": 1.62}, {"member": "O replaced by 2 F: HfF from atom 92, with 7 bonds to F and O", "note": "HfF₃O leaves. Its own record lists doubts.", "r²SCAN": 19.6}]}, {"quantity": "the frozen removal energy, in eV", "methods_and_checks": ["In VASP, on few k-points. The energy to take the kicked atoms far away with every atom frozen, theirs and the slab's, as single points on the r²SCAN structure. The slab and the free atoms are each neutral, and each the lowest that a few starting spins led to. The other methods start from r²SCAN's electronic states, and only rVV10 has long-range dispersion. Nothing relaxes, so it's more than a desorption energy. It can't be measured."], "members": [{"member": "O replaced by 2 Br: HfBr₂ from atom 87, with 4 bonds to Br and O", "note": "Its own record lists doubts.", "r²SCAN": 11.18, "r²SCAN+rVV10": 11.6, "PBEsol": 11.12, "RPBE": 9.63, "HSE06": 11.04}, {"member": "O replaced by 2 Cl: HfCl₃ from atom 96, with 3 bonds to Cl", "note": "Its own record lists doubts.", "r²SCAN": 6.36, "r²SCAN+rVV10": 6.7, "PBEsol": 6.22, "RPBE": 5.26, "HSE06": 6.36}, {"member": "O replaced by 2 F: HfF from atom 92, with 7 bonds to F and O", "note": "Its own record lists doubts.", "r²SCAN": 20.7, "r²SCAN+rVV10": 21.06, "PBEsol": 20.13, "RPBE": 18.04, "HSE06": 20.82}], "agreement": {"margin": 0.1, "all methods": {"on_each_member's_sign": {"agree": 3, "disagree": 0}, "on_each_pair's_order": {"agree": 3, "disagree": 0}}, "r²SCAN+rVV10 against r²SCAN": {"on_each_member's_sign": {"agree": 3, "disagree": 0}, "on_each_pair's_order": {"agree": 3, "disagree": 0}, "mean_difference": 0.373, "mean_absolute_difference_as_percent_of_the_mean_size": 2.9, "mean_absolute_difference_in_changes_between_members_as_percent_of_their_mean_size": 0.6}, "PBEsol against r²SCAN": {"on_each_member's_sign": {"agree": 3, "disagree": 0}, "on_each_pair's_order": {"agree": 3, "disagree": 0}, "mean_difference": -0.257, "mean_absolute_difference_as_percent_of_the_mean_size": 2.0, "mean_absolute_difference_in_changes_between_members_as_percent_of_their_mean_size": 3.6}, "RPBE against r²SCAN": {"on_each_member's_sign": {"agree": 3, "disagree": 0}, "on_each_pair's_order": {"agree": 3, "disagree": 0}, "mean_difference": -1.77, "mean_absolute_difference_as_percent_of_the_mean_size": 13.9, "mean_absolute_difference_in_changes_between_members_as_percent_of_their_mean_size": 10.9}, "HSE06 against r²SCAN": {"on_each_member's_sign": {"agree": 3, "disagree": 0}, "on_each_pair's_order": {"agree": 3, "disagree": 0}, "mean_difference": -0.00667, "mean_absolute_difference_as_percent_of_the_mean_size": 0.7, "mean_absolute_difference_in_changes_between_members_as_percent_of_their_mean_size": 1.8}}}]}